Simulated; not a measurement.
{"material": "amorphous C₅₅H₃₃Si₁₂ at 2.372 g/cm³", "nominal_atomic_percent": {"C": 55.0, "H": 33.0, "Si": 12.0}, "how_its_cells_were_made": "Learned potentials (NEPs) cooled 6 melts of about 132 atoms (starting temperature 4000 K) at 8.8 to 35 K/ps, at the stated density. Of several coolings of each, the amorphous one of lowest energy was annealed by the learned potential PET-MAD. The amorphous ones were 4 from NEP89. VASP, in r²SCAN+rVV10 without spin, then relaxed each glass's atoms at 0 K. Springs hindered gas molecules from forming while it was hot. The density is an input. So fast a quench leaves far more dangling bonds than a real film has, and the composition may really crystallise or unmix.", "cell": "Number 2 of 4. One cell's values scatter about the glass's.", "atoms_in_the_cell": {"C": 70, "H": 42, "Si": 15}, "structure": {"method": "A learned potential's quench, last relaxed in r²SCAN+rVV10 by our DFT code.", "cubic_cell_side_angstrom": 9.702, "positions_angstrom": {"C": [[9.02, 6.71, 3.5], [6.06, 3.1, 7.94], [8.38, 8.82, 9.37], [2.47, 5.36, 7.61], [7.73, 7.29, 3.69], [6.25, 2.57, 1.08], [0.71, 0.72, 0.31], [2.29, 5.31, 9.09], [5.95, 0.11, 5.93], [2.96, 5.0, 4.22], [0.04, 3.0, 9.12], [8.03, 5.12, 1.95], [0.63, 1.43, 7.38], [8.82, 7.36, 9.47], [6.31, 8.8, 5.03], [8.76, 8.86, 5.15], [0.46, 6.61, 7.47], [7.17, 3.57, 4.3], [8.99, 2.22, 7.06], [8.09, 1.25, 6.43], [5.84, 2.26, 6.89], [1.81, 6.49, 6.78], [2.52, 2.07, 1.19], [4.94, 3.89, 8.38], [0.53, 7.1, 8.9], [8.53, 2.82, 8.29], [9.06, 0.13, 0.56], [9.17, 5.69, 2.55], [7.28, 3.13, 8.69], [4.8, 2.67, 0.81], [4.53, 0.12, 6.35], [1.63, 0.92, 1.31], [3.59, 7.84, 0.87], [7.2, 7.27, 7.53], [2.93, 8.61, 7.84], [8.87, 9.4, 2.0], [4.28, 3.72, 9.61], [2.14, 0.03, 2.4], [5.72, 9.35, 1.96], [7.74, 6.55, 8.77], [7.59, 8.37, 4.57], [5.3, 7.07, 3.61], [6.75, 5.62, 2.24], [5.2, 8.05, 4.56], [3.04, 6.68, 1.72], [7.04, 5.22, 6.08], [8.85, 0.14, 6.11], [1.57, 6.45, 1.46], [6.59, 6.69, 3.09], [0.4, 0.02, 6.84], [8.23, 4.14, 1.0], [0.74, 5.33, 2.07], [2.37, 7.97, 6.56], [1.45, 6.2, 9.68], [2.25, 3.55, 1.19], [4.8, 7.27, 0.18], [6.69, 1.25, 6.39], [3.86, 1.68, 1.13], [6.38, 6.34, 6.78], [0.9, 1.72, 8.89], [0.42, 7.02, 4.32], [1.24, 8.79, 5.99], [4.1, 9.61, 7.79], [5.06, 6.44, 6.87], [7.04, 3.66, 0.33], [0.89, 4.09, 1.42], [9.48, 3.6, 0.75], [6.25, 4.55, 4.94], [3.01, 4.28, 0.14], [0.34, 8.22, 5.06]], "H": [[0.0, 5.61, 7.49], [8.1, 5.56, 8.51], [4.7, 7.33, 7.36], [6.18, 0.09, 2.84], [5.39, 7.97, 9.32], [5.86, 5.09, 1.92], [1.7, 8.74, 2.47], [8.09, 4.08, 3.98], [1.95, 4.45, 7.26], [2.8, 7.6, 4.11], [6.91, 6.39, 9.45], [3.54, 5.79, 1.3], [7.94, 8.85, 2.06], [1.03, 7.36, 1.7], [6.37, 4.51, 0.22], [2.78, 8.04, 0.19], [9.49, 7.22, 6.89], [8.88, 2.25, 1.99], [3.23, 7.75, 8.41], [4.53, 6.43, 9.24], [6.59, 8.12, 7.83], [5.45, 6.84, 0.93], [6.67, 1.63, 0.71], [1.94, 2.02, 8.95], [0.62, 3.79, 8.61], [6.02, 8.32, 1.9], [6.11, 5.35, 4.24], [8.0, 7.68, 6.93], [3.79, 0.85, 8.28], [8.32, 9.18, 8.36], [9.64, 8.73, 2.36], [8.42, 1.02, 0.42], [7.95, 5.62, 5.62], [7.49, 2.85, 5.05], [7.38, 4.47, 6.8], [8.81, 7.1, 0.82], [2.14, 9.11, 8.4], [6.11, 0.14, 1.07], [4.95, 9.29, 8.4], [0.18, 9.08, 7.7], [7.33, 8.82, 0.0], [1.0, 8.08, 8.94]], "Si": [[0.23, 3.68, 5.73], [3.59, 6.51, 3.4], [4.39, 2.11, 3.69], [2.53, 0.61, 4.12], [8.67, 1.22, 3.04], [2.65, 3.51, 3.09], [3.91, 9.55, 1.65], [0.79, 2.31, 4.02], [1.91, 2.22, 6.25], [4.2, 1.93, 6.09], [1.43, 5.68, 5.1], [4.41, 4.1, 5.05], [6.62, 2.35, 3.0], [4.15, 4.9, 7.13], [3.62, 8.64, 5.28]]}}, "density": {"method": "It's an input.", "g_per_cm3": 2.37}, "pressure": {"method": "The static pressure at that density, in r²SCAN+rVV10 by our DFT code.", "known_error": "It was within 1.5 GPa of VASP's in 19 films. It depends on the quench, and isn't a prediction of a deposited film's stress.", "caution": "Some of these results are doubtful; see the notes after them.", "gpa": 12.7, "notes_on_the_results": {"caution": ["At this density the quenched network is strongly compressed, so the values below aren't those of a film that is free of stress."]}}, "thermal_conductivity": {"method": "Calculated by the harmonic theory of Allen and Feldman, in r²SCAN+rVV10 without spin, by our plane-wave PAW DFT code. That relaxed the cell's atoms again at its volume, to 0.003 eV/Å, and found its force constants by perturbation theory, at 500 eV and the k-point (¼, ¼, ¼). They were interpolated to 4×4×4 wavevectors. The long-ranged forces of the Born charges are left out in this cell, where the filled and empty levels at that k-point, which may be a defect's, lie within 0.5 eV, and the levels there are smeared by 0.05 eV. A mode's diffusivity sums its couplings to the others by the heat flux, and we gave that sum's delta function a Gaussian's standard deviation of 2.4 meV, which is four spacings of the lower half of the modes. The modes have Bose–Einstein statistics, and the structure is frozen at every temperature. Anharmonicity, the long free paths of sound waves, any electrons' heat and a film's interfaces are left out.", "known_error": "It failed its check, and can read far too low. For 17 films of silicon nitride, silicon and carbon at room temperature, it gave a median 0.7 of the measured value, and 0.4 to 1.0 for eight in ten. It told them apart no better than one constant does. Hydrogenated silicon came out at a third of the measured value, and a bulk diamond-like carbon at under a tenth. Three carbon films read 0.8 to 1.5 at room temperature, and 0.4 to 0.9 at 100 K.", "cautions": ["Some of these results are doubtful; see the notes after them."], "at_300_k_w_per_m_k": 1.25, "along_x_y_and_z_at_300_k_w_per_m_k": [1.38, 1.17, 1.19], "by_temperature_w_per_m_k": {"100 K": 0.426, "150 K": 0.695, "200 K": 0.92, "250 K": 1.1, "300 K": 1.25, "400 K": 1.46, "500 K": 1.6, "600 K": 1.69}, "notes_on_the_results": {"cautions": ["In this cell, halving or doubling the Gaussian changes the value at 100 K by 14%."]}}, "notes_on_the_results": {"remarks": ["2 of the 6 melts ended with crystallites or stacked layers, and are left out."]}, "run_times": ["r²SCAN+rVV10 relaxation, perturbation theory and Allen–Feldman sums in our DFT code (127 atoms): 532 s on 16 vCPUs (AMD EPYC)."]}